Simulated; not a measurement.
{"material": "amorphous Al₅₃Ca₂₉Si₁₈ oxide", "family": "silicate glasses and oxynitrides", "design": {"base": "Al", "second": "Si", "second_percent": 18, "third": "Ca", "third_percent": 29, "fourth": null, "fourth_percent": 0, "nitrogen": 0}, "nominal_atomic_percent": {"Al": 21.68, "Ca": 11.86, "O": 59.1, "Si": 7.36}, "method": "One cell of this glass, which learned potentials quenched from the melt and DFT then relaxed. One cell's values scatter about the glass's. Springs kept the hot anions from pairing. So fast a quench leaves more disorder than a real glass has, and the composition may really crystallise or unmix. VASP then calculated the cells in r²SCAN+rVV10 at one k-point, without spin. A cell counts as relaxed if no force is over 0.15 eV/Å. A learned potential proposes how the ions follow a strain or a field, and directions in which it slides are pinned. That can leave one cell's modulus a fifth too high. The moduli are Voigt's averages, an upper bound. Neighbours are counted within 1.32 times the cation's usual distance to its three nearest anions, and their means are over the cations. The mean bond length averages each kind of bond's median. The formation energy is from the elements' crystals and molecules, whose runs had their own cutoff and k-meshes, with no correction. The electrons' responses are plain r²SCAN's. The spectrum is of independent electrons on a finer mesh, with the empty bands raised by HSE06's shift. Tauc's line is fitted where α is 30,000 to 200,000 per cm, and no gap is given where it ends well below the cells' lowest transitions. The index is at 633 nm, from ε∞ in a finite field, with that spectrum's dispersion.", "check_against_measurements": {"summary": "Against measurements on dense films and bulk glasses of oxides and oxynitrides, this method's mean error, and its root-mean-square error in a change, were: density 1% low and 5% (45 cases); Young's modulus 18% low and 21% (29 cases); index 1% high and 3% (34 cases); dielectric constant κ 3% low and 37% (76 cases); Tauc gap 13% low and 23% (31 cases, and 1 with no value). Over amorphous materials of all sorts, they were 1% high and 2% for 50 bond lengths, and 1% high and 13% for 53 coordination numbers. No formation energy or thermal conductivity was compared.", "properties": {"density": {"bar": "met", "least_change_taken_as_resolved": "12%"}, "Young's modulus": {"bar": "missed, with an error in a change of 21% (23% among films), against a bar of 11% and 64% for predicting no change", "least_change_taken_as_resolved": "26%"}, "refractive index": {"bar": "missed, with an error in a change of 4.1% among films, against a bar of 3.5% and 19% for predicting no change", "least_change_taken_as_resolved": "7%"}, "dielectric constant κ": {"bar": "missed, with an error in a change of 37% (45% among films), against a bar of 15% and 90% for predicting no change", "least_change_taken_as_resolved": "45%"}, "Tauc gap": {"bar": "missed, with an error in a change of 23%, against a bar of 9% and 39% for predicting no change", "least_change_taken_as_resolved": "26%"}, "mean bond length": {"bar": "missed, with an error in a change of 2.7% among films, against a bar of 2% and 22% for predicting no change", "least_change_taken_as_resolved": "4%"}, "mean coordination number": {"bar": "missed, with an error in a change of 13% (15% among films), against a bar of 10% and 69% for predicting no change", "least_change_taken_as_resolved": "17%"}}}, "atoms_in_the_cell": {"Al": 22, "Ca": 12, "O": 59, "Si": 7}, "density_g_per_cm3": 2.908, "youngs_modulus_gpa": 101.774, "mean_coordination": 4.878, "mean_bond_length_angstrom": 2.012, "formation_energy_ev_per_atom": -3.251, "bulk_modulus_gpa": 80.404, "shear_modulus_gpa": 39.477, "failures": [], "structure_from_the_learned_potential": {"cubic_cell_side_angstrom": 10.832, "positions_angstrom": {"Al": [[3.957, 5.966, 9.331], [9.559, 3.603, 1.573], [7.202, 2.508, 2.126], [9.206, 0.271, 7.384], [8.547, 3.685, 9.82], [5.685, 6.179, 2.576], [6.687, 5.051, 7.811], [9.858, 9.278, 10.322], [6.611, 10.17, 6.087], [1.176, 4.469, 9.294], [0.983, 8.04, 3.041], [10.499, 3.131, 7.581], [10.448, 6.394, 0.446], [6.754, 2.062, 7.712], [1.652, 2.377, 0.733], [4.351, 0.311, 7.968], [2.409, 4.924, 6.756], [1.819, 9.811, 0.721], [8.512, 7.17, 5.899], [7.511, 6.652, 10.442], [8.302, 8.362, 8.136], [5.455, 1.0, 3.907]], "Ca": [[2.741, 10.435, 4.047], [5.344, 7.665, 7.234], [7.892, 4.096, 4.941], [4.979, 4.141, 4.806], [1.463, 0.812, 9.011], [8.544, 6.831, 2.753], [4.335, 1.001, 0.569], [10.702, 2.136, 3.948], [0.953, 7.952, 6.624], [5.643, 9.257, 2.229], [1.802, 5.077, 2.181], [7.424, 0.631, 10.276]], "O": [[1.423, 9.562, 2.376], [0.736, 9.427, 10.202], [4.249, 7.734, 9.384], [10.819, 7.088, 2.011], [6.54, 3.536, 6.821], [9.624, 7.576, 7.265], [8.72, 3.096, 3.02], [9.235, 5.216, 0.949], [6.261, 2.543, 3.672], [10.43, 1.405, 7.808], [4.435, 0.301, 2.656], [5.084, 5.562, 8.097], [5.641, 9.893, 10.697], [0.52, 4.347, 3.864], [3.058, 8.542, 5.348], [5.722, 2.96, 1.043], [7.061, 7.693, 9.122], [4.176, 4.971, 10.736], [0.999, 5.807, 6.027], [7.31, 6.053, 6.534], [8.998, 9.909, 8.798], [10.115, 4.069, 9.068], [7.844, 8.928, 2.079], [7.389, 8.698, 6.659], [0.314, 2.896, 1.685], [6.826, 5.523, 3.671], [8.642, 8.332, 4.531], [2.447, 5.659, 8.447], [5.512, 1.379, 8.732], [9.508, 10.611, 3.359], [3.509, 10.304, 9.273], [4.311, 1.412, 5.176], [8.045, 2.336, 8.825], [9.308, 7.55, 10.49], [6.572, 6.676, 1.122], [7.342, 0.705, 1.882], [7.547, 0.698, 6.845], [1.277, 3.74, 7.58], [3.14, 3.542, 5.904], [1.01, 5.538, 10.744], [9.979, 3.663, 5.954], [4.435, 4.926, 2.475], [1.7, 1.407, 4.973], [1.638, 2.89, 9.942], [9.447, 5.94, 4.864], [3.121, 3.065, 1.424], [3.394, 9.017, 0.69], [2.261, 6.906, 3.453], [4.797, 7.459, 3.506], [7.506, 5.077, 9.457], [9.844, 10.335, 5.966], [2.038, 0.706, 0.534], [0.322, 8.714, 4.536], [9.296, 10.49, 0.621], [8.364, 2.801, 0.529], [5.136, 9.977, 6.993], [3.716, 6.023, 5.594], [6.383, 10.444, 4.412], [2.953, 1.187, 7.328]], "Si": [[4.449, 3.98, 1.134], [4.283, 9.144, 10.174], [2.934, 1.935, 5.873], [9.724, 9.512, 4.599], [8.495, 10.366, 2.049], [10.719, 4.984, 5.178], [3.481, 7.229, 4.508]]}}, "structure_relaxed_by_dft": {"cubic_cell_side_angstrom": 10.815, "positions_angstrom": {"Al": [[3.942, 5.954, 9.312], [9.546, 3.593, 1.578], [7.19, 2.505, 2.123], [9.191, 0.276, 7.385], [8.539, 3.691, 9.809], [5.669, 6.179, 2.575], [6.67, 5.035, 7.795], [9.837, 9.271, 10.304], [6.606, 10.15, 6.074], [1.18, 4.466, 9.274], [0.973, 8.027, 3.045], [10.484, 3.126, 7.568], [10.432, 6.39, 0.435], [6.744, 2.059, 7.702], [1.648, 2.364, 0.737], [4.345, 0.301, 7.962], [2.407, 4.921, 6.743], [1.814, 9.784, 0.72], [8.5, 7.152, 5.88], [7.481, 6.65, 10.416], [8.293, 8.338, 8.122], [5.45, 1.003, 3.901]], "Ca": [[2.743, 10.427, 4.027], [5.348, 7.646, 7.219], [7.874, 4.084, 4.931], [4.967, 4.151, 4.795], [1.465, 0.819, 9.009], [8.527, 6.814, 2.744], [4.328, 1.006, 0.566], [10.678, 2.116, 3.947], [0.965, 7.94, 6.63], [5.658, 9.254, 2.23], [1.806, 5.081, 2.167], [7.404, 0.642, 10.266]], "O": [[1.418, 9.548, 2.378], [0.736, 9.401, 10.18], [4.243, 7.715, 9.364], [10.793, 7.085, 2.003], [6.529, 3.527, 6.802], [9.615, 7.558, 7.246], [8.702, 3.09, 3.021], [9.23, 5.203, 0.944], [6.244, 2.548, 3.665], [10.422, 1.402, 7.811], [4.433, 0.308, 2.646], [5.067, 5.542, 8.078], [5.633, 9.88, 10.693], [0.523, 4.335, 3.841], [3.041, 8.539, 5.34], [5.715, 2.954, 1.041], [7.035, 7.682, 9.093], [4.153, 4.953, 10.715], [0.999, 5.8, 6.008], [7.3, 6.04, 6.526], [8.978, 9.891, 8.784], [10.102, 4.072, 9.052], [7.855, 8.91, 2.066], [7.385, 8.68, 6.641], [0.306, 2.867, 1.685], [6.807, 5.526, 3.675], [8.617, 8.317, 4.515], [2.432, 5.664, 8.427], [5.505, 1.371, 8.724], [9.498, 10.601, 3.359], [3.501, 10.28, 9.266], [4.304, 1.398, 5.171], [8.037, 2.34, 8.811], [9.279, 7.543, 10.464], [6.553, 6.666, 1.12], [7.329, 0.704, 1.881], [7.534, 0.696, 6.836], [1.281, 3.729, 7.564], [3.143, 3.538, 5.894], [1.016, 5.537, 10.724], [9.967, 3.653, 5.938], [4.422, 4.923, 2.474], [1.697, 1.404, 4.964], [1.644, 2.889, 9.932], [9.426, 5.925, 4.842], [3.118, 3.046, 1.43], [3.383, 8.975, 0.698], [2.256, 6.895, 3.443], [4.789, 7.46, 3.503], [7.489, 5.072, 9.441], [9.818, 10.325, 5.963], [2.042, 0.695, 0.534], [0.314, 8.689, 4.542], [9.296, 10.493, 0.617], [8.345, 2.798, 0.532], [5.131, 9.955, 6.983], [3.71, 6.02, 5.589], [6.383, 10.431, 4.399], [2.944, 1.175, 7.322]], "Si": [[4.44, 3.972, 1.133], [4.278, 9.119, 10.166], [2.929, 1.93, 5.869], [9.703, 9.495, 4.599], [8.495, 10.358, 2.043], [10.705, 4.974, 5.157], [3.471, 7.225, 4.501]]}}, "run_times": ["melt and quench on the learned potential PET-MAD-S 1.6 (with VASP's single points, to correct its pressure), 6 runs (100 to 103 atoms): 5,987 to 9,969 s each on 4 vCPUs (AMD EPYC).", "r²SCAN+rVV10 relaxation in VASP, 6 runs (100 to 103 atoms): 348 to 659 s each on 16 vCPUs (AMD EPYC, Intel Xeon).", "r²SCAN response to a field in VASP, 4 runs (100 to 103 atoms): 1,332 to 3,931 s each on 16 vCPUs (AMD EPYC).", "r²SCAN+rVV10 force constants in VASP, 4 runs (100 to 103 atoms): 537 to 969 s each on 16 vCPUs (AMD EPYC).", "r²SCAN+rVV10 elastic constants in VASP, 5 runs (100 to 103 atoms): 843 to 1,087 s each on 16 vCPUs (AMD EPYC, Intel Xeon).", "HSE06 levels in VASP, 4 runs (100 to 103 atoms): 160 to 256 s each on 16 vCPUs (AMD EPYC).", "r²SCAN optical spectrum in VASP, 4 runs (100 to 103 atoms): 427 to 1,326 s each on 16 vCPUs (AMD EPYC, Intel Xeon).", "r²SCAN+rVV10 elastic constants in VASP, with no result: 729 s on 16 vCPUs (Intel Xeon)."]}